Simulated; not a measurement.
{"formula": "KPdBrF2", "space_group": "Cmcm", "property": "plasma frequency and Fermi velocity", "method": {"name": "r²SCAN", "program": "The DFT code and BoltzTraP2 26.3.1", "known_error": "In our tests on 28 metals, its plasma frequencies missed the measured ones by 13% in the median and were mostly too high, most of all in the magnets Fe and FeSn, at 1.7 and 2.6 times the measured."}, "notes": ["The sums over the Fermi surface are at 300 K, without spin–orbit coupling. The plasma frequency is Drude's, unscreened. All electrons are taken to have one mean free path λ, which isn't calculated. Correlations that make electrons heavier are left out."], "caution": "Some of these results are doubtful; see the notes after them.", "values": {"plasma_frequency_eV": 3.95, "rms_fermi_velocity_1e5_m_per_s": 7.38, "resistivity_times_mean_free_path_1e-16_ohm_m2": 24.0, "lowest_plasma_frequency_eV": null, "highest_plasma_frequency_eV": 4.87, "resistivity_times_mean_free_path_along_best_axis_1e-16_ohm_m2": 15.8, "resistivity_times_mean_free_path_along_worst_axis_1e-16_ohm_m2": null}, "structure": {"cell": {"a": 3.843, "b": 13.061, "c": 7.468}, "sites": [["K", "4c", 0, 0.2684, 0.25], ["Pd", "4a", 0, 0, 0], ["Br", "4c", 0, 0.5226, 0.25], ["F", "8f", 0, 0.1507, 0.5397]], "relaxed_in": "r²SCAN", "starting_structure": "a calculated one from the Alexandria database"}, "ground_state": {"method": "r²SCAN", "program": "dft", "energy_above_hull_meV_per_atom": 40, "magnetic_order": "none"}, "notes_on_the_results": {"notes": ["The plasma frequency is 4.87 eV along a, 4.80 along c and 0.15 along b, with a root mean square of 3.95. On their own k-mesh, these sums have 0.21 states per eV and atom at the Fermi level.", "The resistivity times λ is 15.8 × 10⁻¹⁶ Ω m² along a, 16.3 along c and 12000 along b, with a harmonic mean of 24.0. A product of over 999 isn't given as a value, since it is only rough, and the k-mesh's noise can make it far too low.", "The figures for the poorest direction aren't settled, since a plasma frequency differs by 0.35 eV between the two densest k-meshes that were used.", "A check of the slopes at some points suggests that the interpolation makes the plasma frequency about 4% too high.", "The remaining notes are on the crystal's structure and ground state.", "In our runs, under 1% of the halogen-rich crystals that began from a measured structure were metals without moments. So the real crystal may distort, split its valences or take moments, and have a gap, though HSE06 seldom opened one in such a metal's own structure."]}, "run_times": {"this_property": ["r²SCAN single point with band energies, 28 runs (10 atoms, 240 k-points): from 5 s (bands at 81 k-points) to 35 s (bands at 320 k-points) on 16 vCPUs, summing to 8.1 min.", "BoltzTraP2, band interpolation and Boltzmann transport, 4 runs (10 atoms, 3 bands): from 4 s (81 irreducible k-points) to 9 s (1,326 irreducible k-points) on 4 vCPUs (Intel Xeon), summing to 22 s.", "BoltzTraP2, band interpolation and Boltzmann transport, 2 runs (10 atoms, 3 bands): 34 s (3,545 irreducible k-points) and 5.5 min (9,884 irreducible k-points) on 32 vCPUs (AMD EPYC).", "Together these used 5.4 vCPU-hours."]}}